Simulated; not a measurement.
{"formula": "PbMg3(CO3)4", "space_group": "R32", "property": "electric field gradients and quadrupole couplings", "method": {"name": "r²SCAN", "program": "dft", "known_error": "In our tests on 74 crystals, 83 quadrupole couplings of various elements lay typically 10% from the measured ones, and within 25% four times in five, though small ones can be far off."}, "notes": ["The gradients are for atoms at rest. Vzz is the tensor's principal value of largest size. A coupling is the size of eQVzz/h, for the isotope's tabulated quadrupole moment Q (Stone, IAEA, INDC(NDS)-0833, 2021). A site's number counts its element's sites in the structure's order.", "Spin–orbit coupling is left out, which can move the gradients at and beside Pb. In our tests it moved some heavy elements' by next to nothing, and Bi's in Bi₂Se₃ by over half.", "We haven't compared a gradient at Pb with measurement, so the known error doesn't cover it.", "The remaining notes are on the crystal's structure and ground state.", "The gap in r²SCAN is typically 20 to 30% too narrow, by our tests.", "With spin–orbit coupling a gap in r²SCAN is usually too narrow, so it needn't be nearer the real one than the gap without."], "caution": "Some of these results are doubtful; see the notes after them.", "values": {"sites": {"Pb": {"Vzz_1e21_V_per_m2": -10.1, "asymmetry": 0.0}, "Mg": {"Vzz_1e21_V_per_m2": 0.41, "asymmetry": 0.08, "Vzz_axis": "at 74° to its shortest bond (to O)", "isotope": "25Mg", "quadrupole_coupling_size_MHz": 1.99, "highest_NQR_line_MHz": 0.596}, "C1": {"Vzz_1e21_V_per_m2": 3.19, "asymmetry": 0.0}, "C2": {"Vzz_1e21_V_per_m2": 2.93, "asymmetry": 0.08}, "O1": {"Vzz_1e21_V_per_m2": 12.6, "asymmetry": 0.85, "isotope": "17O", "quadrupole_coupling_size_MHz": 7.77, "highest_NQR_line_MHz": 2.11}, "O2": {"Vzz_1e21_V_per_m2": -13.2, "asymmetry": 0.99, "isotope": "17O", "quadrupole_coupling_size_MHz": 8.18, "highest_NQR_line_MHz": 2.17}, "O3": {"Vzz_1e21_V_per_m2": -12.4, "asymmetry": 0.97, "isotope": "17O", "quadrupole_coupling_size_MHz": 7.68, "highest_NQR_line_MHz": 2.04}}}, "structure": {"cell": {"a": 9.604, "c": 7.93}, "sites": [["Pb", "3a", 0, 0, 0], ["Mg", "9d", 0.5473, 0, 0], ["C", "3b", 0, 0, 0.5], ["C", "9e", 0.4522, 0, 0.5], ["O", "9e", 0.5872, 0, 0.5], ["O", "9e", 0.8657, 0, 0.5], ["O", "18f", 0.0119, 0.2138, 0.1926]], "relaxed_in": "r²SCAN", "starting_structure": "a calculated one from the Alexandria database"}, "ground_state": {"method": "r²SCAN", "program": "dft", "energy_above_hull_meV_per_atom": 13, "magnetic_order": "none"}, "notes_on_the_results": {"notes": ["Among the atoms of Mg, Vzz lies along 3 different directions.", "Where the asymmetry is near 1, Vzz's sign and axis say little."]}, "run_times": {"this_property": ["r²SCAN single point with electric field gradients (20 atoms, 176 k-points): 13 s on 4 vCPUs (AMD EPYC)."]}}